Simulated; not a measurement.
{"formula": "K2PbCd2Te4", "space_group": "C2/m", "property": "band gap", "method": {"name": "HSE06, without phonons or spin–orbit coupling, but for the values that name the coupling", "program": "dft", "known_error": "In our tests on 56 compounds of Tl, Pb or Bi, HSE06 without spin–orbit coupling missed the measured gap by 0.5 eV on average, and was usually too wide."}, "notes": ["HSE06's band edges were sought on its k-mesh, at points where the ground state's bands lie at or near their edges, and where its own levels pointed to a narrower gap. So a place that symmetry doesn't fix is usually taken from those bands, and is only rough.", "The change that spin–orbit coupling makes to the gap is from HSE06 made self-consistent with it.", "In our tests on 16 gaps under 4 eV, HSE06 with the coupling was 0.2 eV narrower than measured on average, and it can be 1 eV narrower in an ionic crystal.", "Coordinates of k are in the reciprocal axes of the conventional cell."], "structure": {"cell": {"a": 17.053, "b": 4.585, "c": 8.538, "beta": 110.17}, "sites": [["K", "4i", 0.1241, 0, 0.5519], ["Pb", "2a", 0, 0, 0], ["Cd", "4i", 0.3285, 0, 0.0171], ["Te", "4i", 0.2081, 0, 0.2008], ["Te", "4i", 0.4854, 0, 0.2584]], "relaxed_in": "r²SCAN+rVV10", "starting_structure": "a calculated one from the Alexandria database"}, "values": {"band_gap_eV": 1.74, "gap_type": "indirect", "valence_top_at": "near k = (0.03, 0.16, −0.5)", "conduction_bottom_at": "near k = (0.19, 0, −0.04)", "least_direct_gap_eV": 2.04, "least_direct_gap_at": "near k = (0.01, 0.12, −0.49)", "band_gap_with_spin_orbit_eV": 1.56, "least_direct_gap_with_spin_orbit_eV": 1.74}, "ground_state": {"method": "r²SCAN+rVV10", "program": "dft", "energy_above_hull_meV_per_atom": 6, "band_gap_eV": 1.4, "band_gap_with_spin_orbit_eV": 1.26, "magnetic_order": "none"}, "run_times": {"this_property": ["HSE06 single point with band energies, 2 runs (9 atoms): 19 s (12 k-points, bands at 4 k-points) and 76 s (72 k-points, bands at 9 k-points) on 16 vCPUs (Intel Xeon).", "HSE06+SOC single point with band energies (9 atoms, 12 k-points, bands at 4 k-points): 2.1 min on 16 vCPUs (Intel Xeon).", "Together these used 60 vCPU-minutes."]}}